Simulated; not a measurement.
{"formula": "TaRuGa", "space_group": "P-62m", "property": "electric field gradients and quadrupole couplings", "method": {"name": "r²SCAN", "program": "dft", "known_error": "In our tests on 74 crystals, 83 quadrupole couplings of various elements lay typically 10% from the measured ones, and within 25% four times in five, though small ones can be far off."}, "notes": ["The gradients are for atoms at rest. Vzz is the tensor's principal value of largest size. A coupling is the size of eQVzz/h, for the isotope's tabulated quadrupole moment Q (Stone, IAEA, INDC(NDS)-0833, 2021). A site's number counts its element's sites in the structure's order.", "Spin–orbit coupling is left out, which can move the gradients at and beside Ta. In our tests it moved some heavy elements' by next to nothing, and Bi's in Bi₂Se₃ by over half."], "caution": "Some of these results are doubtful; see the notes after them.", "values": {"sites": {"Ta": {"Vzz_1e21_V_per_m2": 8.38, "asymmetry": 0.41, "isotope": "181Ta", "quadrupole_coupling_size_MHz": 642, "highest_NQR_line_MHz": 135}, "Ru1": {"Vzz_1e21_V_per_m2": 13.0, "asymmetry": 0.0, "isotope": "101Ru", "quadrupole_coupling_size_MHz": 145, "highest_NQR_line_MHz": 43.5}, "Ru2": {"Vzz_1e21_V_per_m2": 7.9, "asymmetry": 0.0, "isotope": "101Ru", "quadrupole_coupling_size_MHz": 87.9, "highest_NQR_line_MHz": 26.4}, "Ga": {"Vzz_1e21_V_per_m2": 7.18, "asymmetry": 0.06, "Vzz_axis": "along c", "isotope": "69Ga", "quadrupole_coupling_size_MHz": 29.7, "highest_NQR_line_MHz": 14.9}}}, "structure": {"cell": {"a": 7.236, "c": 3.055}, "sites": [["Ta", "3f", 0.3766, 0, 0], ["Ru", "1a", 0, 0, 0], ["Ru", "2d", "1/3", "2/3", 0.5], ["Ga", "3g", 0.7141, 0, 0.5]], "relaxed_in": "r²SCAN", "starting_structure": "a calculated one from the Alexandria database"}, "ground_state": {"method": "r²SCAN", "program": "dft", "energy_above_hull_meV_per_atom": 119, "magnetic_order": "none"}, "notes_on_the_results": {"notes": ["By Löwdin's projections, Ga's p orbital along the axis of Vzz holds 0.73 electrons, and the two across it 0.88 each on average. These counts move charge from anions to cations, so they compare only between sites with like neighbours, and to about 0.03 electron. In our tests an imbalance of under 0.2 electron followed the gradient poorly.", "At Ta, Ru1 and Ru2, a coarser mesh of k-points may change the gradient by up to a quarter, or by 0.04 × 10²¹ V/m² where it is small."]}, "run_times": {"this_property": ["r²SCAN single point with electric field gradients (9 atoms, 3,888 k-points): 18 s on 16 vCPUs (Intel Xeon).", "r²SCAN single point with electric field gradients (9 atoms, 1,701 k-points): 40 s on 4 vCPUs (Intel Xeon).", "r²SCAN single point (9 atoms, 784 k-points): 24 s on 4 vCPUs (Intel Xeon).", "Together these used 9.1 vCPU-minutes."]}}